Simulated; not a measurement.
{"molecule": "RuMe4", "what": "How tetramethylruthenium ionises, takes up an electron and breaks into ions, in the gas", "formula": "C4H12Ru", "ligands": {"Me": "methyl"}, "about": "Each species is calculated as one molecule in vacuum, in its lowest form found. Molecules are chosen to fill series, and some have never been made.", "series": ["The ions of MMe4, in the gas", "The ions of RuX4, in the gas", "The ions of RuMeₙ, in the gas", "The ions of RuMe₄₋ₙFₙ, in the gas", "The ions of RuMe₄₋ₙClₙ, in the gas", "Ions by the loss of Me from MMe4, in the gas", "Ions by the loss of X from RuX4, in the gas", "Ions by the loss of Me from RuMeₙ, in the gas"], "method": {"program": "PySCF 2.15.1, with density fitting. Our own code converges most of its orbitals, by direct minimisation, moves the atoms, and does some of its sums in a faster order.", "structures": "Relaxed in ωB97X-D3(BJ) and def2-TZVP (def2-SVP on C and H past 12 atoms), with core potentials beyond Kr, and with diffuse s and p functions for an anion. Differences of its forces gave the harmonic vibrations. Hirshfeld's charges and spins rest on spherical, spin-restricted Hartree–Fock atoms in their ground configurations, with fractional fillings.", "search": "A neutral's shapes, conformers and spins were searched with the learned potential OrbMol-v2, and then with DFT. Each ion was relaxed in its likely spins, first in def2-SVP, from the neutral's structure, from forms that the potential proposed and, with up to 8 atoms, from stretched and bent ones. It's the lowest form that any start reached, even if its bonds changed. Other isomers weren't searched for, and may lie lower.", "energies": "Differences of single points on those structures, with all electrons and scalar relativity (X2C), in x2c-TZVPPall with diffuse s, p and d functions (on H, x2c-TZVPall with a diffuse s). Each electronic state is the lowest found in ωB97X-D3(BJ), and the other methods start from it. Open shells are unrestricted, and so is a singlet where that was found to lower it. The main method is ωB97M-V, whose VV10 term is added after convergence, and B2GP-PLYP is a double hybrid. Each species has the spin that is lowest in ωB97M-V, unless all three other functionals put another lower. PBE0, and r²SCAN more so, tend to spread a hole or an extra electron too widely, which makes such ions too stable. An anion counts only if it holds its electron, in ωB97M-V and at its own structure, since the energy of one that doesn't depends on the basis.", "CCSD(T)": "On BHandHLYP's determinant of the same state, in x2c-QZVPPall with diffuse s to f functions (on H, x2c-TZVPPall with diffuse s and p). The empty orbitals are cut to the natural ones with fillings over about 10⁻⁴, and MP2 adds the rest. The valence is correlated, with the outer core of groups 1 to 12 and the filled d shell of groups 13 and 14. It isn't extrapolated to a complete basis.", "shared_terms": "Every method's value includes the same spin–orbit shift, from two-component X2C with Boettger's screening, in a split-valence basis, with 30% exact and 70% non-collinear Slater exchange, whose spin part is scaled where a transition metal's spin would otherwise change. In tests that scaling itself lowered a state by up to 0.14 eV (2% of an ionisation energy), and which states had it isn't recorded. The shift can also miss much of a degenerate level's lowering, which matters most in small radicals of heavy metals. Adiabatic values and thresholds are for 0 K, with the same unscaled zero-point energies. Vertical ones have none. An affinity is positive where the anion lies below the neutral.", "neutrals_whose_search_was_refined_in_PBE0-D3(BJ)_in_dft": ["CH3"]}, "checks_against_measurements": ["On 24 measured vertical ionisation energies of transition metals' compounds (d⁰ and d¹⁰ halides and oxides, metallocenes and two carbonyls), ωB97M-V is off by a mean of 0.22 eV (2.3%), which passes the limit of 5% that was set beforehand, as do its trends. It had no case like this one, so this counts as unchecked.", "On 23 measured adiabatic ionisation energies of transition metals' compounds (small oxides, carbonyls, Cp compounds and three monofluorides), ωB97M-V is off by a mean of 0.22 eV (2.9%), which passes the limit of 5% that was set beforehand, as do its trends. It had no case like this one, so this counts as unchecked.", "On 36 measured adiabatic electron affinities of transition metals' compounds (mostly oxides and carbonyls, with only two halides), ωB97M-V is off by a mean of 0.20 eV (9.8%), which passes the limit of 12% that was set beforehand, as do its trends. It had no case like this one, so this counts as unchecked.", "On 14 measured vertical detachment energies (two thirds of them of metal halides' closed-shell anions), ωB97M-V is off by a mean of 0.13 eV (2.7%), but that is too few to judge. It gave no value for 1 more. Its mean signed error is -2.0%, and its largest is 0.22 eV. Its differences between related molecules are 17% off, and 5 of the 5 that are clearly not zero have the right sign. The other methods' mean errors are PBE0-D3(BJ) 11.1% on 14, r²SCAN-D4 15.0% on 14, B2GP-PLYP-D3(BJ) 5.4% on 14, CCSD(T) 1.2% on 14.", "On 16 measured thresholds of dissociative ionisation (of halomethanes, three hydrides and three carbonyls), ωB97M-V is off by a mean of 0.25 eV (2.1%), which passes the limit of 3% that was set beforehand, as do its trends. It had no case like this one, so this counts as unchecked.", "Vertical affinities and the other thresholds have no check of their own."], "check_of_the_search": "120 of these molecules, of up to 25 atoms, were drawn at random and calculated again from other starts, with twice the search. Of 63 main-group ones, 59 kept their ionisation energies and adiabatic affinity within 0.05 eV (about 0.5% of an ionisation energy), and in 1 a value changed by over 0.2 eV or only one search found the ion. Of 57 with a transition metal, 54 kept their ionisation energies and adiabatic affinity within 0.05 eV (about 0.5% of an ionisation energy), and in none a value changed by over 0.2 eV or only one search found the ion.", "check_in_a_second_code": "Psi4 1.11 repeated ωB97M-V's single points for 56 small molecules drawn at random, from its own first guess and with no search for the electronic state. Of 99 adiabatic ionisation energies and affinities, 88 agree within 0.02 eV (about 0.2% of an ionisation energy, or 1% of an affinity), and 9 differ by over 0.1 eV. In 8 of those Psi4's total energies are the higher, as they would be if it stopped in a higher state. The median difference is 0.3 meV. ", "ionisation": {"vertical_ionisation_energy": {"eV": {"ωB97M-V": 7.57, "PBE0-D3(BJ)": 7.37, "r²SCAN-D4": 7.25, "B2GP-PLYP-D3(BJ)": 7.46, "CCSD(T)": 7.55}, "agreement": "They agree on its sign, and span 0.32 eV (4% of ωB97M-V's).", "of_which_eV": {"spin–orbit": 0.01}}, "adiabatic_ionisation_energy": {"eV": {"ωB97M-V": 7.48, "PBE0-D3(BJ)": 7.28, "r²SCAN-D4": 7.17, "B2GP-PLYP-D3(BJ)": 7.37, "CCSD(T)": 7.46}, "agreement": "They agree on its sign, and span 0.31 eV (4% of ωB97M-V's).", "of_which_eV": {"zero-point": -0.01, "spin–orbit": 0.01}}, "the_ion's_relaxation_from_the_neutral's_structure_in_ωB97M-V_eV": -0.07, "the_orbital_that_is_emptied_in_ωB97M-V": {"percent_on": {"Ru 4d": 88, "H 1s": 10}, "rms_radius_Å": 1.3, "without_that_electron_it_is_a": "doublet"}}, "attachment": {"adiabatic_electron_affinity": {"eV": {"ωB97M-V": 0.43, "PBE0-D3(BJ)": 0.24, "r²SCAN-D4": 0.14, "B2GP-PLYP-D3(BJ)": 0.15, "CCSD(T)": 0.37}, "agreement": "They agree on its sign, and span 0.29 eV (67% of ωB97M-V's).", "of_which_eV": {"zero-point": 0.14, "spin–orbit": 0.0}}, "anion's_vertical_detachment_energy": {"eV": {"ωB97M-V": 1.52, "PBE0-D3(BJ)": 1.41, "r²SCAN-D4": 1.28, "B2GP-PLYP-D3(BJ)": 1.28, "CCSD(T)": 1.39}, "agreement": "They agree on its sign, and span 0.24 eV (16% of ωB97M-V's).", "of_which_eV": {"spin–orbit": -0.02}}, "the_extra_electron's_orbital_in_the_relaxed_anion_in_ωB97M-V": {"percent_on": {"Ru 4d": 60, "C 2p": 27, "H 1s": 6, "C 2s": 4}, "rms_radius_Å": 1.8, "without_that_electron_it_is_a": "singlet"}, "notes": ["At the neutral's structure, RuMe4⁻ isn't bound in these calculations, so no vertical affinity is given."]}, "breaking": {"a_threshold_is": "The least energy that an electron has to bring, for two parts at rest in their lowest forms. An ion can appear later than that, since no barrier or rate of breaking is calculated, and attachment happens only at the molecule's resonances, which aren't calculated either. A negative threshold means that the step gives out energy. To break a bond into neutrals or an ion pair, an electron usually has to excite the molecule first, which can take several eV more than the energy given. Only the breaks that are listed were calculated, and another, such as one within a ligand or the loss of H2 or HX, may need less.", "breaks": [{"parts": [{"species": "RuMe3", "name": "trimethylruthenium", "spins": {"RuMe3": "doublet", "RuMe3⁺": "triplet", "RuMe3⁻": "singlet"}, "in_ωB97M-V_eV": {"adiabatic ionisation energy": 7.41, "adiabatic electron affinity": 0.88}}, {"species": "CH3", "name": "methyl radical", "spins": {"CH3": "doublet", "CH3⁺": "singlet", "CH3⁻": "singlet"}, "in_ωB97M-V_eV": {"adiabatic ionisation energy": 9.74, "adiabatic electron affinity": 0.05}}], "thresholds": [{"bond dissociation energy at 0 K": "RuMe4 → RuMe3 + CH3", "eV": {"ωB97M-V": 2.56, "PBE0-D3(BJ)": 2.59, "r²SCAN-D4": 2.61, "B2GP-PLYP-D3(BJ)": 2.71, "CCSD(T)": 2.69}, "agreement": "They agree on its sign, and span 0.15 eV (6% of ωB97M-V's).", "of_which_eV": {"zero-point": -0.2, "spin–orbit": -0.02}}, {"dissociative ionisation": "e⁻ + RuMe4 → RuMe3⁺ + CH3 + 2 e⁻", "eV": {"ωB97M-V": 9.97, "PBE0-D3(BJ)": 9.85, "r²SCAN-D4": 9.8, "B2GP-PLYP-D3(BJ)": 10.03, "CCSD(T)": 10.05}, "agreement": "They agree on its sign, and span 0.25 eV (3% of ωB97M-V's).", "of_which_eV": {"zero-point": -0.2, "spin–orbit": -0.01}, "dissociation_energy_of_RuMe4⁺_into_these_in_ωB97M-V_eV": 2.49}, {"dissociative ionisation": "e⁻ + RuMe4 → RuMe3 + CH3⁺ + 2 e⁻", "eV": {"ωB97M-V": 12.29, "PBE0-D3(BJ)": 12.58, "r²SCAN-D4": 12.76, "B2GP-PLYP-D3(BJ)": 12.48, "CCSD(T)": 12.49}, "agreement": "They agree on its sign, and span 0.47 eV (4% of ωB97M-V's).", "of_which_eV": {"zero-point": -0.15, "spin–orbit": -0.02}, "dissociation_energy_of_RuMe4⁺_into_these_in_ωB97M-V_eV": 4.81}, {"dissociative attachment": "e⁻ + RuMe4 → RuMe3⁻ + CH3", "eV": {"ωB97M-V": 1.68, "PBE0-D3(BJ)": 1.83, "r²SCAN-D4": 1.8, "B2GP-PLYP-D3(BJ)": 1.81, "CCSD(T)": 1.67}, "agreement": "They agree on its sign, and span 0.16 eV (10% of ωB97M-V's).", "of_which_eV": {"zero-point": -0.29, "spin–orbit": 0.0}, "dissociation_energy_of_RuMe4⁻_into_these_in_ωB97M-V_eV": 2.1}, {"dissociative attachment": "e⁻ + RuMe4 → RuMe3 + CH3⁻", "eV": {"ωB97M-V": 2.51, "PBE0-D3(BJ)": 2.66, "r²SCAN-D4": 2.74, "B2GP-PLYP-D3(BJ)": 2.76, "CCSD(T)": 2.63}, "agreement": "They agree on its sign, and span 0.25 eV (10% of ωB97M-V's).", "of_which_eV": {"zero-point": -0.23, "spin–orbit": -0.02}, "dissociation_energy_of_RuMe4⁻_into_these_in_ωB97M-V_eV": 2.93}, {"ion pair": "e⁻ + RuMe4 → RuMe3⁺ + CH3⁻ + e⁻", "eV": {"ωB97M-V": 9.92, "PBE0-D3(BJ)": 9.93, "r²SCAN-D4": 9.93, "B2GP-PLYP-D3(BJ)": 10.08, "CCSD(T)": 10.0}, "agreement": "They agree on its sign, and span 0.16 eV (2% of ωB97M-V's).", "of_which_eV": {"zero-point": -0.23, "spin–orbit": -0.01}}]}], "notes": ["In ωB97M-V the lowest dissociative ionisation here is e⁻ + RuMe4 → RuMe3⁺ + CH3 + 2 e⁻, at 9.97 eV. It's the lowest in the other methods too.", "In ωB97M-V the lowest dissociative attachment here is e⁻ + RuMe4 → RuMe3⁻ + CH3, at 1.68 eV. It's the lowest in the other methods too."]}, "structures": [{"species": "RuMe4", "spin": "singlet", "spins_relaxed": ["singlet", "triplet", "quintet"], "starts_relaxed": {"by the learned potential": 30, "by DFT": 3}, "in_ωB97X-D3(BJ)": {"parts": [{"part": "Ru", "count": 1, "Hirshfeld_charge_e": 0.5}, {"part": "Me", "count": 4, "distances_Å": {"Ru–C": 1.986}, "Hirshfeld_charge_e": -0.13}], "angles_degrees": {"C–Ru–C": [109, 110]}, "zero_point_energy_eV": 3.913, "atoms_Å": "Ru 0.000 0.000 0.000; C -0.827 -1.704 0.598; H -1.710 -1.937 -0.025; H -1.147 -1.620 1.654; H -0.099 -2.531 0.510; C -1.333 1.465 0.136; H -1.675 1.574 1.182; H -0.884 2.420 -0.194; H -2.208 1.242 -0.504; C 1.565 0.416 1.150; H 1.247 0.511 2.205; H 2.030 1.367 0.830; H 2.317 -0.392 1.075; C 0.593 -0.179 -1.887; H -0.271 -0.413 -2.536; H 1.337 -0.993 -1.975; H 1.054 0.765 -2.231"}}, {"species": "RuMe4⁺", "spin": "doublet", "⟨S²⟩_in_ωB97M-V": 0.76, "spins_relaxed": ["doublet", "quartet"], "starts_relaxed": {"by the learned potential": 22, "by DFT": 3}, "in_ωB97X-D3(BJ)": {"parts": [{"part": "Ru", "count": 1, "Hirshfeld_charge_e": 0.7, "Hirshfeld_spin": 0.91}, {"part": "Me", "count": 4, "distances_Å": {"Ru–C": 1.968}, "Hirshfeld_charge_e": 0.07, "Hirshfeld_spin": 0.02}], "angles_degrees": {"C–Ru–C": [108, 110]}, "zero_point_energy_eV": 3.903, "atoms_Å": "Ru 0.000 0.000 0.000; C -0.789 -1.693 0.618; H -1.652 -1.861 -0.054; H -1.131 -1.588 1.662; H -0.056 -2.511 0.512; C -1.323 1.452 0.121; H -1.600 1.489 1.192; H -0.863 2.404 -0.190; H -2.205 1.207 -0.494; C 1.555 0.396 1.140; H 1.231 0.521 2.187; H 1.955 1.349 0.745; H 2.306 -0.406 1.040; C 0.557 -0.152 -1.881; H -0.311 -0.410 -2.510; H 1.295 -0.976 -1.888; H 1.031 0.789 -2.209"}}, {"species": "RuMe4⁻", "spin": "doublet", "⟨S²⟩_in_ωB97M-V": 0.76, "spins_relaxed": ["doublet", "quartet", "sextet"], "starts_relaxed": {"by the learned potential": 40, "by DFT": 5}, "in_ωB97X-D3(BJ)": {"parts": [{"part": "Ru", "count": 1, "Hirshfeld_charge_e": 0.34, "Hirshfeld_spin": 0.8}, {"part": "Me", "count": 2, "distances_Å": {"Ru–C": 2.136}, "Hirshfeld_charge_e": -0.4, "Hirshfeld_spin": 0.08}, {"part": "Me", "count": 2, "distances_Å": {"Ru–C": 2.011}, "Hirshfeld_charge_e": -0.27, "Hirshfeld_spin": 0.02}], "angles_degrees": {"C–Ru–C": [98, 112, 152]}, "zero_point_energy_eV": 3.776, "atoms_Å": "Ru 0.000 0.000 0.000; C -0.090 -2.090 0.436; H -0.837 -2.642 -0.175; H -0.311 -2.316 1.501; H 0.899 -2.543 0.213; C -0.887 1.941 -0.101; H -1.229 2.328 0.883; H -0.130 2.659 -0.479; H -1.755 2.001 -0.792; C 1.542 0.467 1.203; H 1.115 0.525 2.233; H 2.001 1.451 0.980; H 2.343 -0.298 1.219; C 0.559 -0.147 -1.926; H -0.367 -0.408 -2.491; H 1.300 -0.949 -2.115; H 0.950 0.799 -2.351"}}], "run_times": ["search over shapes, conformers and spins, with the learned potential OrbMol-v2, 2 runs (13 to 17 atoms): 38 to 44 s each on 4 vCPUs (AMD EPYC).", "ωB97X-D3(BJ) relaxations of a neutral species, with its vibrations, and its single points in four functionals and with spin–orbit coupling, and its ions at that structure, its Hartree–Fock orbitals and its dipole in small fields, in PySCF (17 atoms): 492 s on 8 vCPUs (AMD EPYC).", "CCSD(T) in a quadruple-zeta basis, in PySCF, 11 runs (13 to 17 atoms): 302 to 7,836 s each on 16 vCPUs (AMD EPYC, Intel Xeon).", "search over the ions' shapes, conformers and spins, with the learned potential OrbMol-v2, 3 runs (4 to 17 atoms): 24 to 115 s each on 4 vCPUs (AMD EPYC).", "ωB97X-D3(BJ) relaxations of a cation, with its vibrations, and its single points in four functionals and with spin–orbit coupling, in PySCF (17 atoms): 646 s on 8 vCPUs (AMD EPYC).", "ωB97X-D3(BJ) relaxations of an anion, with its vibrations, and its single points in four functionals and with spin–orbit coupling, in PySCF (17 atoms): 1,029 s on 8 vCPUs (Intel Xeon).", "ωB97X-D3(BJ) relaxations of a neutral species, with its vibrations, and its single points in four functionals and with spin–orbit coupling, and its ions at that structure, its Hartree–Fock orbitals and its dipole in small fields, in PySCF, 2 runs (4 to 13 atoms): 35 to 1,043 s each on 4 vCPUs (AMD EPYC, Intel Xeon).", "ωB97X-D3(BJ) relaxations of a cation, with its vibrations, and its single points in four functionals and with spin–orbit coupling, in PySCF, 2 runs (4 to 13 atoms): 17 to 901 s each on 4 vCPUs (AMD EPYC).", "ωB97X-D3(BJ) relaxations of an anion, with its vibrations, and its single points in four functionals and with spin–orbit coupling, in PySCF, 2 runs (4 to 13 atoms): 29 to 996 s each on 4 vCPUs (AMD EPYC).", "CCSD(T) in a quadruple-zeta basis, in PySCF, 3 runs (4 atoms): 9 to 14 s each on 4 vCPUs (AMD EPYC)."]}